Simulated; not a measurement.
{"material": "amorphous SiO₂/largely crystalline HfO₂ with an oxide layer of 75% Al and 25% La", "family": "dipole layers between amorphous silica and largely crystalline hafnia", "design": {"dopant": "Al", "codopant": "La", "share": 25}, "added_cations_1e14_per_cm2": {"Al": 5.44, "La": 1.81}, "method": "Learned potentials made this structure. NEP89 quenched the two films, and PET-MAD relaxed them, and then, with every mass set to 25 u, melted the middle of the stack at 5000 K, held it at 3200 K for 4.5 ps, cooled it to 1400 K in 9 ps and then to 100 K, and relaxed it. r²SCAN at 500 eV (PAW, Γ point, dipole correction) then relaxed it for up to 12 steps, towards 0.12 eV/Å. Atoms tagged 0 stayed where the potentials put them, and those tagged 2 moved as one body. The undoped stacks' and crystalline oxides' values were calculated beforehand in the DFT code, with the same PAW files. A threshold shift is the vacuum step of a blank, which is the same stack with a layer of HfO₂, less this stack's.", "check_against_measurements": "This method missed its check: for six elements, differences between mean shifts were 0.32 V off, where 0.25 was allowed and predicting no change gives 0.44. That supports a large change's direction, and not its size. The other quantities are unchecked. Measured with Al alone, in other stacks: +40 mV for each 10¹⁴/cm² (Suarez-Segovia et al., IEEE Electron Device Letters), and +0.12 V for 0.56 nm of its oxide (Zheng et al., IEEE Transactions on Electron Devices, 2022).", "limits": "There is no silicon channel, gate metal or fixed charge, and the layer was put at the interface by hand. The potentials have no explicit long-range electrostatics. PET-MAD's energies favour large dipoles more than r²SCAN's do, so it probably exaggerates differences between layers. The slab's free faces can set its gap. The melt's height is fixed by an assumed volume for each oxide, which the added thickness mostly repeats.", "note": "This is one small glass. Its step scatters from glass to glass by 0.6 to 1.2 V, depending on the layer, so only the mean of many is a prediction. A state's shares are as the DFT code divides it among the atoms, and another division would give other shares.", "zero_of_the_shifts": "The blank only adds HfO₂ to HfO₂, which should shift nothing, yet its vacuum step lies 0.26 ± 0.05 V from that of the stack with no layer, for an unknown cause. So the zero of these shifts is unsure by about that much, and those from the blank were mostly more negative than the measured ones. This layer's mean shift is negative from the blank and positive from the stack with no layer, so the calculation doesn't show which way it moves a threshold.", "threshold_shift_of_all_cells_V": {"mean": -0.22, "standard_error": 0.081, "cells": 126, "mean_from_the_stack_with_no_layer": 0.052}, "r2SCAN": {"vacuum_step_hafnia_less_silica_eV": -0.887, "slab_gap_eV": 4.352, "highest_filled_state_shares": {"O": 0.95, "Si": 0.0, "Hf": 0.04, "Al": 0.01, "La": 0.0}, "lowest_empty_state_shares": {"O": 0.42, "Si": 0.0, "Hf": 0.56, "Al": 0.01, "La": 0.01}, "threshold_shift_V": -0.465, "largest_force_left_eV_per_angstrom": 0.102, "dopants": {"Al": {"effective_coordination_number": 4.42, "oxygen_bond_angstrom": 1.811, "share_of_its_oxygens_on_Si": 0.1, "share_of_its_oxygens_on_Hf": 0.9}, "La": {"effective_coordination_number": 5.41, "oxygen_bond_angstrom": 2.403, "share_of_its_oxygens_on_Si": 0.27, "share_of_its_oxygens_on_Hf": 0.82}}, "Si_O_Si_bridges": 46, "oxygens_on_one_Si": 4, "O_O_bonds": 0}, "structure_from_the_learned_potentials": {"cell_angstrom": [10.5, 10.5, 29.0], "elements": "O O O O Si O O Si O Si O Si O O O O O Si Si O O Si Si Si O Si O O O Si O O O Si Si O O O Si O Si O O Si O Si O O Si O O O O O Si O O O O O O Si O Si Si O O O Si O O Si O O Hf O O O O O Hf O Hf Hf O O O Hf Hf O Hf Hf O O Hf Hf O O O O O O O O O Hf O O Hf Hf O O O O O O O Hf O O O Hf Hf Hf O Hf Hf O O O Hf O O O Hf O O O Hf O Hf O Hf O Al O Al O O O O O O La O O O Al Al O Al O La Al", "tags": "11101010110011101010101001111111010100000111000000000001100111001111000111221212221211212222211111112212122121221211212111211122221221122111212211111111111111111111", "positions_angstrom": [[2.765, 6.037, 11.741], [7.644, 8.067, 10.032], [10.0, 2.341, 12.199], [5.884, 2.443, 5.722], [0.836, 1.655, 11.708], [0.564, 1.267, 5.637], [6.758, 0.079, 12.812], [8.22, 1.629, 8.522], [9.043, 6.03, 9.38], [3.841, 5.43, 10.662], [4.979, 0.571, 7.488], [3.121, 4.092, 7.905], [6.743, 7.991, 12.669], [0.503, 9.305, 9.919], [0.961, 7.912, 12.118], [8.508, 2.124, 5.482], [9.097, 9.164, 11.873], [9.2, 8.319, 6.099], [1.594, 8.345, 9.186], [8.0, 7.351, 5.493], [5.587, 0.445, 10.307], [5.835, 0.018, 8.74], [7.949, 7.985, 11.649], [1.862, 1.843, 8.999], [3.276, 1.653, 5.853], [4.455, 7.874, 9.218], [8.377, 1.796, 10.12], [3.196, 4.952, 9.264], [0.254, 5.267, 11.403], [1.289, 6.488, 11.301], [8.407, 4.134, 10.985], [1.272, 6.868, 9.742], [7.012, 6.582, 7.77], [9.212, 5.482, 10.889], [3.934, 6.487, 6.392], [3.109, 8.691, 9.679], [9.583, 1.3, 7.719], [5.411, 6.386, 5.698], [4.66, 1.943, 6.672], [0.157, 7.94, 5.45], [6.974, 6.236, 6.169], [0.877, 0.053, 12.169], [3.227, 1.98, 9.925], [8.532, 2.63, 11.523], [1.915, 0.639, 7.908], [9.534, 1.0, 6.115], [1.792, 3.168, 8.037], [2.84, 7.321, 5.533], [8.152, 7.243, 8.73], [7.395, 0.229, 8.334], [2.162, 9.77, 5.647], [4.149, 7.168, 7.834], [7.429, 4.682, 5.851], [3.195, 5.057, 6.617], [1.643, 8.293, 6.03], [4.622, 1.689, 12.295], [4.823, 6.687, 10.301], [9.048, 9.944, 5.848], [7.467, 2.858, 7.764], [8.692, 6.584, 11.926], [4.312, 4.04, 11.35], [5.398, 0.274, 11.947], [4.41, 3.12, 7.761], [1.981, 0.748, 6.262], [3.616, 2.565, 11.405], [0.71, 1.668, 10.086], [5.576, 8.928, 8.82], [2.168, 2.455, 12.202], [7.337, 3.072, 6.156], [9.196, 7.953, 7.702], [1.437, 8.235, 7.627], [0.147, 9.243, 11.498], [7.004, 2.582, 15.321], [0.419, 5.892, 19.789], [2.165, 0.526, 23.122], [0.412, 6.925, 23.546], [3.645, 5.833, 19.196], [2.168, 9.773, 21.538], [8.948, 6.29, 18.176], [5.666, 9.78, 21.534], [9.164, 0.528, 23.12], [5.665, 7.253, 21.735], [2.162, 9.84, 19.337], [5.665, 0.53, 23.119], [0.308, 2.613, 16.644], [1.86, 0.919, 14.737], [5.665, 2.003, 21.729], [8.931, 3.107, 15.872], [7.416, 8.367, 22.018], [7.416, 4.485, 23.491], [5.664, 5.78, 23.123], [0.416, 3.113, 22.02], [3.916, 4.484, 23.495], [0.555, 0.654, 19.822], [0.294, 0.321, 15.894], [4.05, 2.326, 18.193], [5.814, 9.045, 17.783], [5.238, 3.863, 17.785], [2.171, 2.961, 18.205], [1.3, 5.505, 17.456], [0.415, 4.483, 23.491], [9.166, 7.248, 21.725], [3.974, 8.704, 19.863], [7.418, 6.927, 23.545], [6.229, 6.414, 18.468], [7.416, 3.117, 22.017], [2.165, 7.246, 21.732], [9.238, 1.183, 18.095], [3.914, 8.365, 22.022], [9.248, 10.107, 19.472], [7.415, 9.735, 23.493], [0.414, 9.732, 23.489], [6.148, 1.415, 17.916], [2.165, 1.996, 21.73], [0.66, 9.09, 15.206], [7.372, 3.546, 19.892], [3.913, 6.926, 23.55], [5.448, 4.872, 19.42], [9.166, 1.999, 21.73], [7.494, 8.677, 19.781], [7.49, 0.724, 19.859], [2.037, 4.667, 19.363], [3.914, 3.116, 22.02], [0.3, 7.286, 18.29], [9.152, 1.194, 14.915], [6.065, 8.835, 14.359], [2.164, 5.776, 23.124], [5.664, 4.531, 21.536], [3.914, 1.676, 23.546], [3.916, 9.734, 23.495], [5.742, 10.082, 19.448], [7.414, 1.677, 23.544], [9.162, 9.776, 21.535], [2.043, 8.305, 17.938], [7.516, 7.797, 17.715], [9.166, 4.526, 21.534], [0.415, 1.674, 23.549], [0.178, 3.323, 19.651], [9.167, 4.672, 19.378], [4.277, 8.322, 15.107], [9.165, 5.779, 23.117], [7.563, 2.438, 12.74], [0.416, 8.362, 22.017], [2.167, 4.525, 21.539], [7.498, 1.24, 14.033], [3.892, 0.606, 19.206], [0.992, 4.306, 16.146], [0.388, 8.594, 19.891], [8.434, 3.557, 17.759], [9.372, 8.841, 17.787], [6.486, 0.128, 15.224], [3.94, 3.388, 19.968], [4.451, 9.629, 12.605], [4.129, 7.424, 17.461], [9.968, 4.623, 15.313], [1.441, 0.418, 17.578], [4.189, 1.767, 16.116], [2.814, 2.276, 15.176], [0.556, 1.882, 18.413], [2.423, 3.903, 15.269], [7.685, 2.089, 18.686], [7.054, 7.813, 15.777], [2.518, 9.181, 13.906], [5.94, 1.482, 16.159]]}, "structure_after_r2SCAN": {"cell_angstrom": [10.5, 10.5, 29.0], "elements": "O O O O Si O O Si O Si O Si O O O O O Si Si O O Si Si Si O Si O O O Si O O O Si Si O O O Si O Si O O Si O Si O O Si O O O O O Si O O O O O O Si O Si Si O O O Si O O Si O O Hf O O O O O Hf O Hf Hf O O O Hf Hf O Hf Hf O O Hf Hf O O O O O O O O O Hf O O Hf Hf O O O O O O O Hf O O O Hf Hf Hf O Hf Hf O O O Hf O O O Hf O O O Hf O Hf O Hf O Al O Al O O O O O O La O O O Al Al O Al O La Al", "tags": "11101010110011101010101001111111010100000111000000000001100111001111000111221212221211212222211111112212122121221211212111211122221221122111212211111111111111111111", "positions_angstrom": [[2.718, 6.093, 11.732], [7.61, 8.09, 9.991], [9.908, 2.411, 12.209], [5.884, 2.443, 5.722], [0.742, 1.735, 11.69], [0.564, 1.267, 5.637], [6.612, 0.088, 12.691], [8.22, 1.629, 8.522], [9.049, 6.062, 9.403], [3.789, 5.47, 10.664], [4.979, 0.571, 7.488], [3.121, 4.092, 7.905], [6.585, 8.053, 12.552], [0.439, 9.329, 9.85], [0.877, 7.995, 12.078], [8.508, 2.124, 5.482], [9.004, 9.231, 11.81], [9.2, 8.319, 6.099], [1.557, 8.352, 9.182], [8.0, 7.351, 5.493], [5.517, 0.536, 10.244], [5.835, 0.018, 8.74], [7.855, 8.042, 11.618], [1.862, 1.843, 8.999], [3.276, 1.653, 5.853], [4.422, 7.886, 9.221], [8.38, 1.829, 10.103], [3.168, 4.96, 9.263], [0.202, 5.331, 11.465], [1.239, 6.543, 11.319], [8.361, 4.199, 10.98], [1.225, 6.884, 9.75], [7.012, 6.582, 7.77], [9.171, 5.544, 10.929], [3.934, 6.487, 6.392], [3.071, 8.701, 9.67], [9.583, 1.3, 7.719], [5.411, 6.386, 5.698], [4.66, 1.943, 6.672], [0.157, 7.94, 5.45], [6.974, 6.236, 6.169], [0.769, 0.12, 12.06], [3.193, 1.991, 9.951], [8.453, 2.689, 11.487], [1.915, 0.639, 7.908], [9.534, 1.0, 6.115], [1.792, 3.168, 8.037], [2.84, 7.321, 5.533], [8.152, 7.243, 8.73], [7.395, 0.229, 8.334], [2.162, 9.77, 5.647], [4.149, 7.168, 7.834], [7.429, 4.682, 5.851], [3.195, 5.057, 6.617], [1.643, 8.293, 6.03], [4.546, 1.726, 12.286], [4.792, 6.703, 10.301], [9.048, 9.944, 5.848], [7.467, 2.858, 7.764], [8.618, 6.659, 11.932], [4.242, 4.084, 11.374], [5.248, 0.304, 11.842], [4.41, 3.12, 7.761], [1.981, 0.748, 6.262], [3.552, 2.618, 11.413], [0.677, 1.776, 10.069], [5.547, 8.943, 8.848], [2.098, 2.513, 12.23], [7.337, 3.072, 6.156], [9.196, 7.953, 7.702], [1.437, 8.235, 7.627], [0.044, 9.295, 11.416], [6.529, 2.791, 15.049], [-0.08, 6.271, 19.482], [1.63, 0.92, 22.822], [-0.123, 7.319, 23.246], [3.138, 6.184, 18.931], [1.633, 10.167, 21.238], [8.458, 6.684, 17.916], [5.131, 10.174, 21.234], [8.629, 0.921, 22.82], [5.13, 7.647, 21.435], [1.644, 10.229, 19.065], [5.13, 0.924, 22.818], [-0.197, 2.951, 16.364], [1.345, 1.162, 14.513], [5.13, 2.397, 21.428], [8.435, 3.378, 15.614], [6.881, 8.761, 21.718], [6.881, 4.878, 23.191], [5.13, 6.173, 22.823], [-0.118, 3.506, 21.72], [3.381, 4.878, 23.194], [0.03, 1.056, 19.543], [-0.182, 0.504, 15.686], [3.504, 2.701, 17.862], [5.355, 9.428, 17.514], [4.707, 4.228, 17.468], [1.639, 3.346, 17.892], [0.774, 5.859, 17.134], [-0.12, 4.876, 23.191], [8.631, 7.642, 21.425], [3.46, 9.095, 19.563], [6.883, 7.321, 23.245], [5.744, 6.772, 18.246], [6.881, 3.511, 21.717], [1.63, 7.639, 21.432], [8.712, 1.597, 17.832], [3.379, 8.759, 21.722], [8.733, 10.517, 19.191], [6.88, 10.129, 23.193], [-0.121, 10.126, 23.188], [5.602, 1.778, 17.613], [1.63, 2.39, 21.43], [0.284, 9.277, 15.032], [6.836, 3.921, 19.585], [3.378, 7.319, 23.25], [4.945, 5.198, 19.12], [8.631, 2.392, 21.43], [7.0, 9.075, 19.507], [6.956, 1.128, 19.566], [1.517, 5.041, 19.057], [3.38, 3.51, 21.72], [-0.191, 7.672, 17.986], [8.674, 1.343, 14.796], [5.741, 8.988, 14.142], [1.63, 6.17, 22.823], [5.13, 4.925, 21.236], [3.379, 2.07, 23.246], [3.381, 10.128, 23.195], [5.223, 10.499, 19.155], [6.879, 2.071, 23.243], [8.628, 10.17, 21.235], [1.545, 8.688, 17.674], [7.052, 8.164, 17.514], [8.631, 4.919, 21.234], [-0.12, 2.068, 23.249], [-0.345, 3.706, 19.346], [8.655, 5.051, 19.084], [3.953, 8.455, 14.94], [8.63, 6.172, 22.817], [7.362, 2.497, 12.586], [-0.119, 8.756, 21.717], [1.632, 4.918, 21.238], [7.092, 1.373, 13.901], [3.373, 0.991, 18.902], [0.456, 4.642, 15.834], [-0.14, 8.98, 19.595], [7.911, 3.949, 17.461], [8.899, 9.265, 17.49], [5.88, 0.363, 14.972], [3.421, 3.735, 19.656], [4.254, 9.679, 12.444], [3.665, 7.814, 17.31], [9.414, 4.905, 14.998], [0.95, 0.787, 17.334], [3.64, 2.129, 15.77], [2.253, 2.596, 14.802], [0.033, 2.265, 18.122], [1.83, 4.214, 14.881], [7.146, 2.479, 18.378], [6.767, 8.111, 15.569], [2.224, 9.403, 13.864], [5.376, 1.77, 15.852]]}, "run_times": ["melt and quench of 2 cells with the learned potential PET-MAD, 64 runs (164 atoms): 3,128 to 5,920 s each on 4 vCPUs (AMD EPYC).", "r²SCAN relaxation, 128 runs (164 atoms): 128 to 1,549 s each on 16 vCPUs (AMD EPYC, Intel Xeon).", "HSE06 single point, 4 runs (164 atoms): 584 to 747 s each on 16 vCPUs (Intel Xeon)."]}